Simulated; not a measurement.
{"formula": "Ba3La3Ti4NbO18", "space_group": "R3m", "property": "orbital make-up of the electronic states", "method": {"name": "r²SCAN, with Löwdin's projections of the states", "program": "our DFT code", "known_error": "In our tests on 61 crystals, our DFT code and VASP agreed within 0.05 eV on a centre and 1 point on a share nine times in ten, but another choice of orbitals often changes a share by 10 to 60% of itself, and typically moves a centre by 0.1 eV, or by 0.3 for an early metal's d and 0.7 for a metal's p."}, "notes": ["Our DFT code projects the states on free atoms' orbitals, made orthogonal by Löwdin's method, and our own script averages over energy, so counts and shares are approximate.", "A shell's centre is the mean energy of the middle 80% of its filled states, over all its element's atoms, and its marks are the means around their 10% and 90% points. Its count includes its share of the bonds, so a formally empty shell has one too.", "What a shell has below the lowest energy that is counted, as in the 2s bands of N, O and F, is left out, so its count can be short.", "Energies are from the valence-band top, and states are counted down to −12 eV, or −17 for Ba 5p. A shell may have gaps between its marks, so its centre is a mean and needn't be a level. Weight in a distant band can pull a mark far out, and the centre too.", "The shares of the highest filled and the lowest empty state are means over any states that are degenerate with them. Those within 0.3 eV can differ, since a flatter band nearby can outweigh that state.", "The rest of the states lies in shells that aren't named, such as most elements' outer s, or in no orbital, as between the atoms. Most metals' empty p shells aren't projected on, so their neighbours' counts and shares take in part of that weight.", "The empty d shell of Ba is projected on for the shares, and not for the counts.", "The d shells of Ba and La are wide enough to take in part of the neighbours' states, so their weight in the filled states can be too high.", "The f shell of La is empty in the free atom, so its count is mixed in from other states, and its weight in the filled states depends much on the projection.", "r²SCAN puts the empty f levels of La too low, so their share of the lowest empty states can be too high.", "These states are calculated without spin–orbit coupling, which would split Ba 5p.", "The remaining notes are on the crystal's structure and ground state.", "The gap in r²SCAN is typically 20 to 30% too narrow, by our tests."], "values": {"filled_shells": {"Ba 5p": {"electrons_per_atom": 5.9, "centre_eV": -9.98, "lower_mark_eV": -10.4, "upper_mark_eV": -7.6}, "La 5d": {"electrons_per_atom": 1.1, "centre_eV": -2.58, "lower_mark_eV": -4.0, "upper_mark_eV": -0.9}, "La 4f": {"electrons_per_atom": 0.2, "centre_eV": -1.6, "lower_mark_eV": -3.3, "upper_mark_eV": -0.5}, "Ti 3d": {"electrons_per_atom": 2.0, "centre_eV": -2.97, "lower_mark_eV": -4.0, "upper_mark_eV": -1.3}, "Nb 4d": {"electrons_per_atom": 2.6, "centre_eV": -3.45, "lower_mark_eV": -4.7, "upper_mark_eV": -2.0}, "O 2p": {"electrons_per_atom": 5.0, "centre_eV": -1.99, "lower_mark_eV": -3.8, "upper_mark_eV": -0.5}}, "shares_within_0.3_eV_of_the_valence_band_top_percent": {"O 2p": 96, "Ba 5d": 1, "La 5d": 1, "La 4f": 1, "the rest": 2}, "shares_within_0.3_eV_of_the_conduction_band_bottom_percent": {"Ti 3d": 77, "O 2p": 10, "Nb 4d": 4, "La 4f": 3, "La 5d": 3, "Ba 5d": 1, "the rest": 1}, "shares_of_the_highest_filled_state_percent": {"O 2p": 97, "La 4f": 2, "the rest": 1}, "shares_of_the_lowest_empty_state_percent": {"Ti 3d": 75, "O 2p": 9, "Nb 4d": 5, "La 5d": 5, "Ba 5d": 2, "La 4f": 2, "the rest": 1}}, "structure": {"cell": {"a": 5.624, "c": 40.892}, "sites": [["Ba", "3a", 0, 0, 0], ["Ba", "3a", 0, 0, 0.1732], ["Ba", "3a", 0, 0, 0.4464], ["La", "3a", 0, 0, 0.2721], ["La", "3a", 0, 0, 0.5481], ["La", "3a", 0, 0, 0.7234], ["Ti", "3a", 0, 0, 0.0847], ["Ti", "3a", 0, 0, 0.3605], ["Ti", "3a", 0, 0, 0.6372], ["Ti", "3a", 0, 0, 0.9134], ["Nb", "3a", 0, 0, 0.8118], ["O", "9b", 0.1628, 0.8372, 0.6125], ["O", "9b", 0.164, 0.836, 0.7765], ["O", "9b", 0.1657, 0.8343, 0.501], ["O", "9b", 0.1665, 0.8335, 0.0563], ["O", "9b", 0.168, 0.832, 0.3356], ["O", "9b", 0.1695, 0.8305, 0.8939]], "relaxed_in": "r²SCAN", "starting_structure": "a calculated one from the Alexandria database"}, "ground_state": {"method": "r²SCAN", "program": "our DFT code", "energy_above_hull_meV_per_atom": 43, "magnetic_order": "none"}, "notes_on_the_results": {"notes": ["The highest energy at which Ba 5p holds most of the states is −9.50 eV, and the next band begins 5.05 eV above that."]}, "run_times": {"this_property": ["Our DFT code, r²SCAN single point with density of states, 2 runs (29 atoms, 5×5×5 k-mesh, 12×12×12 k-mesh for the density of states): 2.5 to 2.6 min each on 16 vCPUs (AMD EPYC).", "Of these, the runs added for the analysis of the shells (methods run: r²SCAN) used 39 vCPU-minutes.", "Of these, the runs added for the analysis of the band edges (methods run: r²SCAN) used 42 vCPU-minutes.", "A calculation may also rest on runs that weren't added for it."]}}